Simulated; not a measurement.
{"title": "The residual resistivity of ZrN (rock salt) with vacancies on sites of Zr, 2.9 for each 100 of all its sites, which is 6% of its Zr sites", "composition, at.%": {"Zr": 48.5, "N": 51.5}, "the perfect crystal": "ZrN (rock salt), Fm-3m (225)", "series": ["The residual resistivity of ZrN (rock salt) with vacancies on sites of Zr", "The residual resistivity of ZrN (rock salt) with defects, about 3 for each 100 of all the crystal's sites", "The residual resistivity of nitrides with vacancies on sites of the other element, about 3 for each 100 of all the crystal's sites"], "method": "The Kubo–Greenwood formula, summed by our own script on the levels and velocities of plane-wave PAW DFT in VASP 6.6.1, in r²SCAN, PBEsol and LDA, all on structures that PBEsol relaxed at 520 eV on 2×2×2 k-points. Each method has one self-consistent run on each cell, on 8 other inequivalent k-points, at 400 eV, with a Gaussian smearing of 0.1 eV and the PBE PAW datasets N and Zr_sv. The runs have no spin, and no moments were tried. A periodic cell conducts perfectly by itself, so each one's conductivity, as a mean over directions, was summed with an added scattering rate η of 0.1 to 0.5 eV (a Lorentzian's half width), and fitted to 1/(ρ + aη) + cη. The result is the cells' mean ρ, and the extrapolation is our own. The atoms are at rest, so it leaves out phonons, as well as grain boundaries, surfaces, spin–orbit coupling and localisation beyond the cell.", "structures found by": "Three supercells of different shapes each had 104 Zr and 104 N sites. In each, 6 random Zr atoms were taken out. Each cell was shaken and relaxed on the learned potential PET-MAD, and PBEsol then relaxed its atoms and its cell. The disorder is frozen in, and wasn't annealed. We didn't calculate whether the crystal would hold so much, or would hold it in this form, so a real film may instead have other defects, clusters or a second phase.", "our tests": "We compared about 680 of our results with about 3 defects for each 100 sites, in PBEsol, with the dilute limit by another method and program, which they needn't match exactly. In hosts with ample carriers, about 530 defects with no spin gave a median of 0.99 times that limit, with four fifths between 0.78 and 1.22 times, and all between 0.3 and 2.5. Another 70 weak scatterers, whose limit is under 5 µΩ·cm, gave 0.8 to 2.3 times, and 34 that were run with spin 0.2 to 1.9. In semimetals and other hosts with few carriers, 46 gave 0.1 to 3.3 times. That leaves out the cases that we call unresolved and ten whose guests lay in another place, and no larger amount was compared. The functionals share these errors, so their spread is no bound on them.", "lab check": "This method narrowly passed its lab check on crystals. r²SCAN (or PBEsol, for three with moments) was off by a factor of 1.32 on average, where our limit for passing is 1.35, against the measured residual resistivities of 21 crystals with 2 to 26% of vacancies or solutes. It gave 0.6 to 1.3 times the measured value, but 3.5 times for one nitride whose perfect crystal is unstable. It put in the right order all ten pairs that differ only in amount, and whose measured values differ by over 20%. None had interstitials or exchanged atoms, and none was of NiAl, TiN, Ru, Mo, Rh or Ir.", "results": {"r²SCAN": {"the residual resistivity, in µΩ·cm": 18.0, "the same from each cell alone, µΩ·cm": [21.0, 15.9, 17.2], "the same from η of 0.2 to 0.6 eV, µΩ·cm": 19.8, "the same for the perfect crystal, which should give zero, µΩ·cm": 0.1, "states at the Fermi level, per eV and atom": 0.29, "the perfect crystal's states there": 0.31}, "PBEsol": {"the residual resistivity, in µΩ·cm": 17.7, "the same from each cell alone, µΩ·cm": [19.9, 16.2, 17.1], "the same from η of 0.2 to 0.6 eV, µΩ·cm": 19.4, "the same for the perfect crystal, which should give zero, µΩ·cm": 0.1, "states at the Fermi level, per eV and atom": 0.3, "the perfect crystal's states there": 0.32}, "LDA": {"the residual resistivity, in µΩ·cm": 17.7, "the same from each cell alone, µΩ·cm": [19.9, 16.2, 17.1], "the same from η of 0.2 to 0.6 eV, µΩ·cm": 19.4, "the same for the perfect crystal, which should give zero, µΩ·cm": 0.1, "states at the Fermi level, per eV and atom": 0.31, "the perfect crystal's states there": 0.32}}, "the methods' range, as % of their mean": 2, "the resistivity over the number of defects for each 100 of all the sites, µΩ·cm": {"r²SCAN": 6.2, "PBEsol": 6.1, "LDA": 6.1}, "each element's rough share of the states at the Fermi level within the atoms' spheres, in r²SCAN, %": {"Zr": 82, "N": 18}, "the relaxed cells, in PBEsol": {"density, g/cm³": 7.08, "the perfect crystal's density, g/cm³": 7.4, "swelling over the perfect crystal with as many sites, % by volume (unsure by 0.5 points or more)": -0.7, "the largest principal strain of any cell against the perfect crystal, at equal volumes, % (unsure by up to 2 points)": 0.2, "rms move of the atoms from their sites, Å": 0.07, "shortest and typical distance from an atom of the first element to the nearest of the second, Å": {"Zr–Zr": [3.05, 3.15], "Zr–N": [2.13, 2.23], "N–N": [3.01, 3.13]}}, "the first cell": {"vectors, Å": [[6.819, -9.093, 6.812], [-11.364, -6.818, 0.002], [4.549, -6.821, -11.358]], "atoms, Å": [["N", -2.25, -18.19, -4.48], ["N", -2.29, -9.09, -9.08], ["N", 6.83, -15.9, -2.36], ["N", 9.12, -13.63, -2.3], ["N", 0.0, -18.29, -2.29], ["N", 2.24, -11.34, -6.8], ["N", 4.55, -9.09, -6.81], ["N", -4.52, -13.65, -6.73], ["N", 0.0, -15.93, -4.63], ["N", 2.26, -13.63, -4.53], ["N", 4.55, -11.36, -4.54], ["N", -4.54, -15.92, -4.55], ["N", 2.36, -15.92, -2.28], ["N", 4.54, -13.63, -2.27], ["N", 6.84, -11.36, -2.29], ["N", -2.32, -15.92, -2.29], ["N", -4.55, -9.09, -6.83], ["N", 4.45, -15.91, 0.0], ["N", 6.83, -13.55, -0.01], ["N", -2.27, -18.19, 0.0], ["N", -2.27, -11.33, -6.81], ["N", 0.0, -9.16, -6.81], ["N", 2.37, -6.82, -6.81], ["N", -6.83, -11.37, -6.81], ["N", -2.27, -13.65, -4.55], ["N", 0.0, -11.36, -4.54], ["N", 2.27, -9.09, -4.63], ["N", 4.54, -6.83, -4.56], ["N", -4.54, -11.37, -4.56], ["N", 0.01, -13.55, -2.27], ["N", 2.27, -11.45, -2.28], ["N", 4.6, -9.09, -2.28], ["N", -4.54, -13.64, -2.28], ["N", -0.02, -15.91, 0.08], ["N", 2.28, -13.64, -0.01], ["N", 4.55, -11.37, -0.01], ["N", -4.55, -15.88, 0.0], ["N", -4.54, -6.82, -4.56], ["N", 4.56, -13.66, 2.25], ["N", 6.82, -11.37, 2.26], ["N", -2.28, -15.9, 2.25], ["N", -2.26, -9.09, -4.55], ["N", 0.01, -6.82, -4.47], ["N", 2.28, -4.56, -4.55], ["N", -6.83, -9.09, -4.56], ["N", -2.25, -11.37, -2.27], ["N", -0.08, -9.07, -2.28], ["N", 2.27, -6.74, -2.28], ["N", -6.83, -11.38, -2.3], ["N", -2.28, -13.63, 0.01], ["N", 0.01, -11.37, -0.01], ["N", 2.28, -9.09, 0.08], ["N", 4.55, -6.82, 0.03], ["N", -4.55, -11.37, 0.04], ["N", -0.01, -13.64, 2.26], ["N", 2.29, -11.37, 2.25], ["N", 4.55, -9.08, 2.26], ["N", -4.56, -13.63, 2.21], ["N", -6.84, -6.81, -2.23], ["N", 2.31, -13.65, 4.54], ["N", 4.56, -11.39, 4.54], ["N", -4.54, -15.99, 4.55], ["N", -4.57, -9.09, -2.27], ["N", -2.25, -6.83, -2.29], ["N", 0.01, -4.59, -2.28], ["N", -9.1, -9.05, -2.26], ["N", -2.27, -9.1, 0.0], ["N", 0.02, -6.82, 0.03], ["N", 2.29, -4.55, 0.02], ["N", -6.83, -9.09, 0.02], ["N", -2.29, -11.37, 2.28], ["N", 0.01, -9.1, 2.27], ["N", 2.3, -6.84, 2.27], ["N", -6.82, -11.38, 2.21], ["N", -2.18, -13.64, 4.55], ["N", 0.01, -11.37, 4.55], ["N", 2.28, -9.1, 4.55], ["N", 4.41, -6.97, 4.54], ["N", 0.15, -18.04, -6.81], ["N", -6.84, -4.54, 0.01], ["N", 6.83, -18.18, -4.53], ["N", 9.1, -15.89, -4.54], ["N", 0.0, -20.46, -4.48], ["N", -4.56, -6.82, 0.01], ["N", -2.26, -4.55, 0.0], ["N", 0.01, -2.27, 0.0], ["N", -9.1, -6.81, -0.07], ["N", -4.56, -9.12, 2.26], ["N", -2.26, -6.82, 2.28], ["N", 0.02, -4.53, 2.28], ["N", -4.54, -16.0, -9.08], ["N", 2.27, -15.92, -6.8], ["N", 4.53, -13.63, -6.8], ["N", 6.73, -11.35, -6.81], ["N", -2.27, -15.83, -6.81], ["N", 2.25, -18.2, -4.54], ["N", 4.54, -15.91, -4.52], ["N", 6.85, -13.63, -4.54], ["N", -2.19, -13.64, -9.08], ["N", -0.01, -11.35, -9.08], ["N", 2.29, -9.08, -9.11], ["N", 4.46, -6.83, -9.1], ["N", -4.55, -11.27, -9.1], ["N", -0.01, -13.65, -6.8], ["Zr", 6.81, -13.6, -6.8], ["Zr", 2.23, -20.48, -4.53], ["Zr", 4.55, -18.18, -4.52], ["Zr", 6.83, -15.9, -4.61], ["Zr", 9.16, -13.6, -4.66], ["Zr", 0.04, -13.64, -9.09], ["Zr", 2.27, -11.36, -9.08], ["Zr", 4.6, -9.04, -9.08], ["Zr", -0.06, -15.9, -6.86], ["Zr", 2.28, -13.64, -6.8], ["Zr", 4.49, -11.35, -6.81], ["Zr", -0.03, -18.19, -4.61], ["Zr", 2.21, -15.92, -4.52], ["Zr", 4.54, -13.64, -4.53], ["Zr", 6.87, -11.36, -4.58], ["Zr", 0.05, -20.54, -2.24], ["Zr", 2.2, -18.1, -2.27], ["Zr", 4.64, -15.9, -2.22], ["Zr", 6.83, -13.67, -2.25], ["Zr", -2.33, -11.39, -9.08], ["Zr", 0.0, -9.04, -9.05], ["Zr", 2.2, -6.81, -9.05], ["Zr", -4.49, -15.92, -6.85], ["Zr", -2.32, -13.59, -6.86], ["Zr", 0.0, -11.41, -6.82], ["Zr", 2.22, -9.03, -6.87], ["Zr", 4.64, -6.84, -6.86], ["Zr", -2.22, -15.95, -4.56], ["Zr", 0.0, -13.68, -4.49], ["Zr", 2.26, -11.31, -4.5], ["Zr", 4.5, -9.09, -4.52], ["Zr", -2.21, -18.16, -2.24], ["Zr", 2.23, -13.73, -2.27], ["Zr", 4.51, -11.33, -2.27], ["Zr", 0.0, -18.15, -0.04], ["Zr", 2.18, -15.91, -0.05], ["Zr", 4.59, -13.68, -0.02], ["Zr", 6.82, -11.3, -0.02], ["Zr", -4.54, -11.4, -6.86], ["Zr", -2.23, -9.05, -6.83], ["Zr", 2.24, -4.6, -6.82], ["Zr", -4.52, -13.66, -4.48], ["Zr", -2.27, -11.35, -4.54], ["Zr", 0.04, -9.04, -4.55], ["Zr", 2.24, -6.86, -4.55], ["Zr", -4.54, -15.92, -2.29], ["Zr", -2.21, -13.68, -2.27], ["Zr", 0.06, -11.27, -2.27], ["Zr", 4.49, -6.86, -2.28], ["Zr", -2.23, -15.9, -0.03], ["Zr", -0.01, -13.67, -0.06], ["Zr", 2.28, -11.33, -0.05], ["Zr", 4.5, -9.08, -0.04], ["Zr", -2.28, -18.18, 2.25], ["Zr", -0.01, -15.9, 2.33], ["Zr", 2.28, -13.66, 2.25], ["Zr", 4.56, -11.38, 2.25], ["Zr", -6.82, -11.38, -4.55], ["Zr", -4.56, -9.08, -4.56], ["Zr", -2.22, -6.83, -4.59], ["Zr", 0.01, -4.61, -4.59], ["Zr", -4.56, -11.36, -2.28], ["Zr", -2.32, -9.09, -2.28], ["Zr", 0.06, -6.87, -2.22], ["Zr", 2.28, -4.51, -2.28], ["Zr", -4.55, -13.64, -0.06], ["Zr", -2.27, -11.37, -0.01], ["Zr", 0.05, -9.09, -0.03], ["Zr", 2.29, -6.87, -0.04], ["Zr", -4.56, -15.86, 2.32], ["Zr", -2.31, -13.63, 2.31], ["Zr", 0.01, -11.37, 2.27], ["Zr", 2.29, -9.09, 2.34], ["Zr", 4.59, -6.79, 2.4], ["Zr", -2.32, -15.86, 4.51], ["Zr", 0.05, -13.64, 4.56], ["Zr", 2.28, -11.39, 4.54], ["Zr", 4.6, -9.11, 4.54], ["Zr", -6.83, -9.09, -2.26], ["Zr", -4.54, -6.82, -2.26], ["Zr", -2.26, -4.56, -2.28], ["Zr", 0.02, -2.32, -2.27], ["Zr", -6.83, -11.37, -0.04], ["Zr", -4.56, -9.1, 0.02], ["Zr", -2.26, -6.83, 0.0], ["Zr", 0.03, -4.55, 0.01], ["Zr", -4.6, -11.42, 2.4], ["Zr", -2.27, -9.11, 2.29], ["Zr", 0.0, -6.83, 2.27], ["Zr", 2.32, -4.6, 2.34], ["Zr", -2.28, -11.41, 4.55], ["Zr", 0.0, -9.09, 4.55], ["Zr", -9.09, -9.04, 0.06], ["Zr", -6.88, -6.81, 0.05], ["Zr", -4.54, -4.55, 0.02], ["Zr", -2.26, -2.27, 0.01], ["Zr", -4.51, -15.88, 6.8], ["Zr", -6.86, -9.09, 2.31]]}, "run_times": ["relaxations with the learned potential PET-MAD, and not DFT, 4 runs (202 to 208 atoms): 18 to 28 s each on 4 vCPUs (AMD EPYC).", "PBEsol relaxation, in VASP, 4 runs (202 to 208 atoms): 1,912 to 3,668 s each on 32 vCPUs (AMD EPYC).", "r²SCAN single point with optical matrix elements, in VASP, 6 runs (202 to 208 atoms): 1,689 to 3,844 s each on 32 vCPUs (AMD EPYC, Intel Xeon).", "PBEsol single point with optical matrix elements, in VASP, 6 runs (202 to 208 atoms): 1,784 to 4,606 s each on 32 vCPUs (AMD EPYC, Intel Xeon).", "LDA single point with optical matrix elements, in VASP, 6 runs (202 to 208 atoms): 1,368 to 2,561 s each on 32 vCPUs (AMD EPYC, Intel Xeon)."]}